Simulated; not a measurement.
{"formula": "BaLa4Au5", "space_group": "P4/mmm", "property": "optical response and colour of a metal", "method": {"name": "r²SCAN", "program": "dft", "known_error": "In our tests on 21 metals, its reflectance near 633 nm missed the measured one by 4 percentage points in the median, but by 19 to 28 in copper, TiN and AuAl₂, and in an earlier test by 38 in VN."}, "notes": ["The spectrum is that of independent particles, without local fields or spin–orbit coupling. The free electrons' damping isn't calculated, but taken as 0.1 eV. The transitions between bands are smeared by 0.1 eV, and their lifetimes, which would smooth peaks and dips, are left out.", "A reflectance is a flat surface's at normal incidence, and the colour is that of its mirror reflection in daylight. They and ε are means over polarisations. The film is free-standing and has that mean ε, and the sunlight is AM1.5G. The sphere is far smaller than the wavelength, and a value for a range is a mean over photon energy.", "r²SCAN puts the filled d bands of Au too high, so any transitions from them begin too low, in a true metal by some tenths of an eV. r²SCAN misplaces the f levels of La, so the transitions from or to them are unreliable.", "The lowest plasmon is taken as the first energy at which ε₁ rises through zero with an ε₂ under 2, or under 5 if that zero is sharp. The strongest peak of energy loss can lie far higher. Over 8 eV ε₁ often grazes zero, so the plasmon can be many eV wide, and another zero could have counted. Its energy hasn't been tested against measurement."], "values": {"unscreened_plasma_energy_of_free_electrons_eV": 4.36, "least_unscreened_plasma_energy_over_polarisations_eV": 3.39, "polarisation_of_plasmon_and_onset": "across c", "lowest_plasmon_eV": 10.11, "interband_onset_eV": null, "reflectance_percent": {"450 nm": 41, "550 nm": 65, "633 nm": 60, "650 nm": 58}, "permittivity_at_633_nm": {"ε1": -6.9, "ε2": 16}, "interband_ε2": {"0.5 eV": 52, "0.75 eV": 31, "1 eV": 20, "1.25 eV": 14, "1.5 eV": 13, "2 eV": 15, "3 eV": 3.7, "5 eV": 7.7}, "plasmonic_quality_−ε1/ε2_at_633_nm": 0.42, "colour_CIELAB": {"L*": 83, "a*": -6, "b*": 22, "C*": 22}, "sunlight_absorbed_by_an_opaque_piece_percent": 39, "daylight_through_a_10_nm_film_percent": 42, "width_of_hyperbolic_range_eV": 0.0, "absorption_of_a_small_sphere_in_water_um2_per_um3": {"400 to 700 nm": 35, "700 to 1350 nm": 7.8}, "mean_interband_ε2_from_800_to_2500_nm": 23}, "structure": {"cell": {"a": 3.813, "c": 19.122}, "sites": [["Ba", "1a", 0, 0, 0], ["La", "2g", 0, 0, 0.2061], ["La", "2g", 0, 0, 0.4022], ["Au", "1d", 0.5, 0.5, 0.5], ["Au", "2h", 0.5, 0.5, 0.1193], ["Au", "2h", 0.5, 0.5, 0.3039]], "relaxed_in": "r²SCAN", "starting_structure": "a calculated one from the Alexandria database"}, "ground_state": {"method": "r²SCAN", "program": "dft", "energy_above_hull_meV_per_atom": 56, "magnetic_order": "none"}, "notes_on_the_results": {"notes": ["The free electrons' plasma energy is 4.36 eV (4.8 across c and 3.4 along c). The plasmon is given for light polarised across c, where the crystal conducts best. That polarisation's ε₁ first rises through zero at 2.96 eV, but with an ε₂ of 4.0 that is too damped to count as a plasmon. With such a loss a zero counts only if its width is under a fifth of its energy, and this one's width is 1.08 eV. The lowest zero that is sharp, or has little loss, is the plasmon at 10.11 eV.", "Up to 8 eV, the mean ε₂ of the transitions between bands has a local peak of 11 at 4.7 eV. For light polarised across c, the ε₂ of the transitions between bands is already over 1 at 0.3 eV, the lowest energy that is looked at, so no onset is given. A clear window, in which it stays under 1 just above the plasmon, is looked for only where the plasmon lies under 5 eV.", "At 633 nm, depending on the polarisation, it reflects 59% across c and 62% along c, a contrast of 2 points by the unrounded values.", "Between 0.5 and 5 eV, a small sphere of it in water absorbs with its most prominent peak at 2.77 eV, where its cross-section for each volume is 57 μm² per μm³ and ε is −1.7 + 4.3i for the polarisation that absorbs most. The sphere's plasmon needs ε₁ near −3.5 and a small ε₂."]}, "run_times": {"this_property": ["r²SCAN single point with independent-particle optics (10 atoms, 256 k-points, 128-point k-mesh for the optics, 209 bands, k·p interpolation between the k-points): 2.8 min on 4 vCPUs (AMD EPYC)."]}}